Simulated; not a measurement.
{"formula": "Ti2TaCo3", "space_group": "P4/mmm", "property": "plasma frequency and Fermi velocity", "method": {"name": "r²SCAN", "program": "The DFT code and BoltzTraP2 26.3.1", "known_error": "In our tests on 28 metals, its plasma frequencies missed the measured ones by 13% in the median and were mostly too high, most of all in the magnets Fe and FeSn, at 1.7 and 2.6 times the measured."}, "notes": ["BoltzTraP2 interpolated the bands from 544 irreducible k-points. The sums over the Fermi surface are at 300 K, without spin–orbit coupling. The plasma frequency is Drude's, unscreened. All electrons are taken to have one mean free path λ, which isn't calculated. Correlations that make electrons heavier are left out.", "These are the figures of the magnetic order that is given, and can change much with that order.", "The remaining notes are on the crystal's structure and ground state.", "r²SCAN puts the magnetic metals Cr, Fe and Co too low in energy beside many of their compounds, so one that has been made can seem unstable, most of all where that element is among its competing phases.", "r²SCAN can give a metal moments that are too large, or that the real one lacks, and can choose the wrong order."], "values": {"plasma_frequency_eV": 3.78, "rms_fermi_velocity_1e5_m_per_s": 3.42, "resistivity_times_mean_free_path_1e-16_ohm_m2": 14.0, "lowest_plasma_frequency_eV": 3.51, "highest_plasma_frequency_eV": 3.91, "resistivity_times_mean_free_path_along_best_axis_1e-16_ohm_m2": 13.7, "resistivity_times_mean_free_path_along_worst_axis_1e-16_ohm_m2": 14.5, "spin_polarisation_of_current_percent": 38}, "structure": {"cell": {"a": 3.015, "c": 9.06}, "sites": [["Ti", "2g", 0, 0, 0.3364], ["Ta", "1a", 0, 0, 0], ["Co", "1d", 0.5, 0.5, 0.5], ["Co", "2h", 0.5, 0.5, 0.1742]], "relaxed_in": "r²SCAN", "starting_structure": "a calculated one from the Alexandria database"}, "ground_state": {"method": "r²SCAN", "program": "dft", "energy_above_hull_meV_per_atom": 6, "magnetic_order": "ferromagnetic"}, "notes_on_the_results": {"notes": ["The plasma frequency is 3.91 eV in the ab plane and 3.51 along c, with a root mean square of 3.78.", "The resistivity times λ is 13.7 × 10⁻¹⁶ Ω m² in the ab plane and 14.5 along c, with a harmonic mean of 14.0.", "The mean plasma frequency is 3.13 eV for the majority spin and 2.11 eV for the minority spin, which add in squares. In these sums the two spins have 0.55 and 0.09 states per eV and atom, with root-mean-square velocities of 3.07 and 4.99 × 10⁵ m/s. With one relaxation time, the current's spin polarisation is 38%, in favour of the majority spin."]}, "run_times": {"this_property": ["r²SCAN single point with band energies (6 atoms, 1,024 k-points, bands at 98 k-points, spin-polarised): 23 s on 4 vCPUs (AMD EPYC).", "r²SCAN single point with band energies, 4 runs (6 atoms, 1,024 k-points, spin-polarised): from 12 s (bands at 234 k-points) to 18 s (bands at 320 k-points) on 16 vCPUs (AMD EPYC), summing to 60 s.", "BoltzTraP2, band interpolation and Boltzmann transport, 3 runs (6 atoms, 11 bands): from 8 s (98 irreducible k-points) to 12 s (544 irreducible k-points) on 4 vCPUs (AMD EPYC), summing to 30 s.", "Together these used 20 vCPU-minutes."]}}